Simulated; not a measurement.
{"formula": "Ca2PdO3", "space_group": "Immm", "property": "effective masses", "method": {"name": "r²SCAN without spin–orbit coupling or phonons, as the bare bands' conductivity masses, averaged over each edge's carriers at 300 K", "program": "The DFT code and BoltzTraP2 26.3.1"}, "notes": ["A carrier's mass is the harmonic mean over directions.", "The distance to the next band is the least at one k-point, among the states within 0.1 eV of the edge.", "Values are capped at 50 mₑ. A heavier mass is only rough, and the interpolation's noise can make it far too light.", "Coordinates of k are in the reciprocal axes of the conventional cell."], "caution": "Some of these results are doubtful; see the notes after them.", "values": {"electron_mass_mₑ": 0.5, "electron_masses_by_direction_mₑ": {"along b": 0.19, "along c": 2.2, "along a": 6.6}, "electron_density_of_states_mass_mₑ": 1.3, "effective_density_of_conduction_states_at_300_K_per_cm3": 3.8e+19, "conduction_bottom_at": "Γ", "distance_to_the_next_conduction_band_eV": 3.02, "hole_mass_mₑ": 1.6, "hole_masses_by_direction_mₑ": {"along b": 0.6, "along a": 4.2, "along c": "over 50"}, "hole_density_of_states_mass_mₑ": 4.7, "effective_density_of_valence_states_at_300_K_per_cm3": 2.6e+20, "valence_top_at": "zone-boundary point k = (0, 0.5, 0.5)", "distance_to_the_next_valence_band_eV": 0.35}, "structure": {"cell": {"a": 3.282, "b": 3.92, "c": 12.24}, "sites": [["Ca", "4i", 0, 0, 0.3507], ["Pd", "2a", 0, 0, 0], ["O", "2d", 0.5, 0, 0.5], ["O", "4i", 0, 0, 0.1656]], "relaxed_in": "r²SCAN", "starting_structure": "a calculated one from the Alexandria database"}, "ground_state": {"method": "r²SCAN", "program": "dft", "energy_above_hull_meV_per_atom": 59, "magnetic_order": "none"}, "notes_on_the_results": {"notes": ["Holes, whose edge lies at the zone-boundary point k = (0, 0.5, 0.5): 0.60 mₑ along b, 4.24 along a and 450 along c, with a harmonic mean of 1.57. Their density-of-states mass, with all bands and valleys, is 4.71 mₑ. At the edge's own wavevector, the next band lies 0.53 eV lower. Among the states within 0.1 eV of the edge, that vertical distance falls to about 0.35 eV.", "The gap of these bands, 0.50 eV, is well under HSE06's with spin–orbit coupling, 2.00, so a light band's mass is probably too light.", "The remaining notes are on the crystal's structure and ground state.", "In our tests on compounds of Rh, Ir, Pd, Pt or Au with oxygen or a halogen, so narrow a gap in r²SCAN was typically 45 to 65% narrower than HSE06's, which may itself be too wide."], "on_the_method": {"known_error": "These bands' gap is far from HSE06's, which our tests don't cover, and a light band's mass can then be off by a factor of two or more."}}, "run_times": {"this_property": ["r²SCAN single point with band energies, 5 runs (6 atoms, 288 k-points): from 11 s (bands at 320 k-points) to 16 s (bands at 294 k-points) on 4 vCPUs (AMD EPYC), summing to 68 s.", "BoltzTraP2, band interpolation and Boltzmann transport (6 atoms, 4 bands, 640 irreducible k-points): 12 s on 4 vCPUs (AMD EPYC).", "Together these used 5.3 vCPU-minutes."]}}